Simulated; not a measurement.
{"formula": "Gd0.875Ca0.125TiO3", "space_group": "Pnma", "property": "random alloy", "of": {"alloy": "Gd1-xCaxTiO3", "x": 0.125}, "method": {"name": "r²SCAN+U (U = 1.4 eV on Ti) on a special quasirandom cell of 80 atoms, at 0 K and without the entropy of mixing; the gap is HSE06's without spin–orbit coupling, from that cell's highest filled level to its lowest empty one", "program": "The DFT code, and icet 4.0 for the arrangement", "known_error": "In our tests on seven magnetic oxides of Ti or V, HSE06's gap was 0.9 to 2.2 eV wider than the measured one."}, "notes": ["The gap is that of one small arrangement, whose outermost levels may lie on a few atoms, so it can differ in a larger cell.", "In our tests two codes' mixing energies differed by up to 1.3 meV per atom, which here would be 0.06 eV in the interaction parameter.", "r²SCAN+U can choose the wrong magnetic order for an end member, or give one to a crystal that really has none.", "The cell holds only 2 Ca atoms, so it is a rough stand-in for a random alloy.", "The distances are means over each shared site's 8 nearest atoms."], "values": {"band_gap_eV": 1.44, "mixing_energy_meV_per_atom": 1.2, "interaction_parameter_eV_per_shared_site": 0.055, "formation_energy_eV_per_atom": -3.536, "net_spin_moment_μB_per_atom": 1.05, "mean_sizes_of_spin_moments_in_atomic_spheres_μB": {"Gd": 6.83, "Ti": 0.58}, "density_g_per_cm3": 6.72, "volume_Å3_per_atom": 11.79, "volume_above_vegards_law_percent": 0.1, "mean_nearest_neighbour_distances_Å": {"Gd–O": 2.47, "Ca–O": 2.51}}, "structure": {"cell": {"a": 5.702, "b": 7.669, "c": 5.392}, "sites": [[{"Gd": 0.875, "Ca": 0.125}, "4c", 0.0698, 0.25, 0.48], ["Ti", "4a", 0, 0, 0], ["O", "4c", 0.4666, 0.25, 0.6103], ["O", "8d", 0.1941, 0.5538, 0.6955]], "relaxed_in": "r²SCAN+U", "starting_structure": "one between the relaxed GdTiO3 and CaTiO3, both begun in the structure of GdTiO3, which is a calculated one from the Materials Project"}, "ground_state": {"method": "r²SCAN+U", "program": "dft", "energy_above_hull_meV_per_atom": 1}, "notes_on_the_results": {"notes": ["The cell's spins were started in the ferrimagnetic order that was found for GdTiO3, with its ions' orbitals filled as in the end members. No other start was tried, so a lower state may exist, and a real alloy's spins may be disordered. The mixing energy is taken from each end member's own lowest state, which for CaTiO3 has no moments.", "Of its spins, 14 of the 14 on Ti ended against the net moment, and none had turned over.", "The structure is the supercell's average, in GdTiO3's symmetry, and the atoms lie up to 0.10 Å from its sites. A learned potential took the relaxation's first steps, and DFT finished it.", "The formation energy is relative to ferromagnetic hcp Gd, fcc Ca, Ti's fitted energy and O₂'s fitted energy."]}, "run_times": {"this_property": ["r²SCAN+U single point, 27 runs (20 atoms, spin-polarised): from 12 s (24 k-points, light settings) to 42 s (180 k-points) on 4 vCPUs, summing to 11 min.", "r²SCAN+U single point, 18 runs (spin-polarised): from 9 s to 32 s (both of those: 20 atoms, 36 k-points, light settings) on 16 vCPUs, summing to 5.0 min.", "r²SCAN+U search for the lowest filling of the orbitals, 2 runs (20 atoms, 18 k-points, spin-polarised, light settings): 18 s to 3.8 min each on 4 vCPUs.", "r²SCAN+U relaxation, 2 runs (20 atoms, spin-polarised): 14 s (36 k-points, 6 steps) and 60 s (90 k-points, 8 steps) on 16 vCPUs.", "r²SCAN+U single point with band energies, 3 runs (20 atoms, 180 k-points, spin-polarised): from 13 s (bands at 10 k-points) to 26 s (bands at 73 k-points) on 16 vCPUs (AMD EPYC), summing to 56 s.", "The learned potential PET-MAD, first guess at the structure, which DFT may not use (20 atoms): 15 s on 4 vCPUs (AMD EPYC).", "r²SCAN+U single point, 3 runs (20 atoms): from 19 s (36 k-points, spin-polarised) to 24 s (200 k-points) on 4 vCPUs (AMD EPYC), summing to 63 s.", "r²SCAN+U single point (80 atoms, 48 k-points, spin-polarised): 8.1 min on 16 vCPUs (AMD EPYC).", "r²SCAN+U relaxation, 2 runs (20 atoms, 36 k-points, 5 steps): 16 to 20 s each on 4 vCPUs (AMD EPYC).", "r²SCAN+U relaxation (80 atoms, 3×3×3 k-mesh, spin-polarised, 6 steps): 7.8 min on 16 vCPUs (AMD EPYC).", "r²SCAN+U single point with band energies, 5 runs: from 12 s (20 atoms, 200 k-points, bands at 36 k-points) to 10 min (80 atoms, 48 k-points, bands at 68 k-points, spin-polarised) on 16 vCPUs (AMD EPYC), summing to 31 min.", "The learned potential PET-OMat, relaxations of the shaken end members, with the choice of their supercell (80 atoms): 54 s on 4 vCPUs (AMD EPYC).", "icet and the learned potential PET-OMat, search for a special quasirandom structure, and its relaxation to start DFT from (80 atoms): 42 s on 4 vCPUs (AMD EPYC).", "r²SCAN+U relaxation, unconverged (80 atoms, 3×3×3 k-mesh, spin-polarised, 7 steps): 20 min on 16 vCPUs (AMD EPYC).", "HSE06 single point with band energies (80 atoms, 8 k-points, bands at 2 k-points, spin-polarised): 5.5 min on 32 vCPUs (AMD EPYC).", "Together these used 24 vCPU-hours.", "Its runs, timed or not, include those on its pure end members."]}}